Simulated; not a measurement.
{"formula": "Ca3IrO6", "space_group": "R-3", "property": "magnetocrystalline anisotropy and orbital moments", "method": {"name": "r²SCAN with spin–orbit coupling, in the projected form, by second variation, without the spins' canting", "program": "dft", "known_error": "Our tests hardly cover such a crystal, and so don't give its error. r²SCAN has no unique form for spins that can tilt. On 60 random magnets with small cells, in the DFT code but with older PAW data and coarser k-meshes, the spin–orbit part in its multicollinear form, which we trust less, differed from the projected form's by a median of 21%, and had the other sign for 6."}, "notes": ["With so heavy an element, second variation can be a third off a self-consistent result.", "With 4d and 5d ions we have set three insulators against measurements, whose sizes are uncertain by a factor of two or three. For SrRu₂O₆ and NaOsO₃ r²SCAN gave the measured easy axis, but a smaller size, by up to about five times, or fifteen with canting left out. For (NH₄)₂ReF₆, with rubidium standing in for its ammonium, it gave about twice the size that a powder's susceptibility suggests, and the other sign.", "The anisotropy is for 0 K, and includes the dipolar energy. We haven't tested the orbital moments against measurements.", "The remaining notes are on the crystal's structure and ground state.", "With spin–orbit coupling a gap in r²SCAN is usually too narrow, so it needn't be nearer the real one than the gap without.", "The magnetic orders were compared without spin–orbit coupling, which is strong on Ir, and can change which is lowest.", "r²SCAN can choose the wrong magnetic order, or give one to a crystal that really has none."], "caution": "The crystal's structure or ground state is in some doubt; see the notes after the results.", "structure": {"cell": {"a": 9.362, "c": 10.914}, "sites": [["Ca", "18f", 0.042, 0.2697, 0.204], ["Ir", "3a", 0, 0, 0], ["Ir", "3b", 0, 0, 0.5], ["O", "18f", 0.027, 0.1786, 0.8956], ["O", "18f", 0.027, 0.1861, 0.4035]], "relaxed_in": "r²SCAN", "starting_structure": "a calculated one from the Open Quantum Materials Database"}, "values": {"anisotropy_constant_MJ_per_m3": 6.25, "anisotropy_energy_meV_per_magnetic_atom": 5.4, "easy_axis": "c", "direction_is_clear_of_the_known_error": null, "orbital_moments_μB": {"spins along c": {"Ir1": -0.021, "Ir2": -0.044, "O1": 0.011, "O2": 0.014}, "spins along a": {"Ir1": -0.031, "Ir2": -0.018, "O1": 0.013, "O2": 0.012}}}, "ground_state": {"method": "r²SCAN", "program": "dft", "energy_above_hull_meV_per_atom": 0, "magnetic_order": "ferrimagnetic"}, "notes_on_the_results": {"notes": ["These values may be far off, even in sign, since it is an insulator whose Ir has a d orbital of the minority spin that is 51% full.", "In the calculated order, spins are opposed in all of the Ir1–Ir2 pairs at 5.46 Å and in all at 5.70 Å. An element's sites are numbered as they come in the structure. The real crystal's pattern can be another.", "Spin–orbit coupling is added to the collinear state by second variation. In r²SCAN the spin moments within atomic spheres are Ir1 1.19, Ir2 −1.22, O1 0.17, O2 −0.16 μB. Without spin–orbit coupling, and on a rough k-mesh, the gap is about 1.1 eV.", "The easy axis comes out as c. Spins at right angles to it, along a, cost 5.39 meV per magnetic atom more, so K = 6.25 MJ/m³.", "In meV per magnetic atom, the energy along a less that along c is made of +5.39 from spin–orbit coupling in second variation and +0.00 from the dipolar fields between the atoms (without a sample's shape). Half the change in each element's spin–orbit energy is Ca +0.04, Ir +5.30, O +0.01. That splits what two elements cause together equally between them, and would add up to the first part if second order were exact.", "Orbital moments are means over a site's atoms, projected on orthogonalised (Löwdin) atomic orbitals, in second variation, and positive where parallel to the atom's spin.", "The dipolar part is summed over the spin density of the run without spin–orbit coupling. It leaves out each atom's field on itself, taking an atom to be all the points that lie nearest to it.", "In its projected form, r²SCAN sees the spin density only along the direction that is being tested, so a tilt of the spins away from that direction has no exchange field. Symmetry lets the spins cant when they lie along some of these directions. The projected form leaves out the energy of that canting, which can exceed the whole anisotropy, and reverse its sign. Second variation in the multicollinear form, which includes canting but can also give an ion a false anisotropy, above all one of spin ½, would make the whole energy along a less that along c +6.16 meV per magnetic atom, in place of +5.39.", "The finest k-mesh has 432 points, with a smearing of 0.05 eV. The directions are compared by their free energies at that smearing. The PAW data and the cutoff, of 627 eV, are the defaults of the DFT code.", "The remaining notes are on the crystal's structure and ground state.", "Its opposed Ir moments are equal, as in an antiferromagnet, and it counts as ferrimagnetic only because no symmetry relates their sites.", "Without a U, the gap in r²SCAN of a compound with moments on an open d shell can be several times too narrow."]}, "run_times": {"this_property": ["r²SCAN single point (20 atoms, 54 k-points, spin-polarised): 66 s on 4 vCPUs (Intel Xeon).", "NumPy and SciPy, dipolar sum over the spin density: 40 s on 4 vCPUs (Intel Xeon).", "r²SCAN single point with force-theorem magnetic anisotropy, continued from the converged state, 2 runs (20 atoms, 54 k-points, 432-point k-mesh for the non-self-consistent bands, spin-polarised): 9.0 to 10 min each on 4 vCPUs (Intel Xeon).", "Together these used 84 vCPU-minutes."]}}